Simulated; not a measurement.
{"formula": "C4H10CuN2O4", "space_group": "C2/m", "property": "one free layer's structure and bands, and the energy to peel it off the crystal", "method": {"name": "r²SCAN+rVV10, with HSE06 for the gap that is marked so", "program": "dft", "known_error": "Layers with moments or a Hubbard U are all but untested against measurement, and in our tests of r²SCAN+rVV10 on others its exfoliation energies lay within the wide scatter of measurements for three crystals and 35% under the one measurement for a fourth, the gaps of 11 monolayers were on average a fifth narrower than tunnelling spectra give on a substrate (which itself narrows them), and the ionisation energies of three dichalcogenides were within 0.15 eV of the usual values on a substrate, so that with the narrow gaps their affinities came out 0.4 to 0.6 eV too large, while wide-gap BN's ionisation energy was 1.5 eV too small. Those tests were all without HSE06."}, "notes": ["The layers touch through hydrogen atoms and may be held by hydrogen bonds, which hold none of the crystals in our tests.", "The gap is called direct or indirect in the zone of the layer's magnetic cell.", "Here k is in the reciprocal vectors of the layer's cell.", "The layer's values leave out spin–orbit coupling.", "The free layer keeps the order of spins that it has within the crystal, and no other was tried.", "The shortest contact between the crystal's layers is H–O.", "The layer was relaxed with about 14 Å of vacuum between its images, keeping its symmetry, and wasn't tested for distortions or unstable vibrations.", "The space group and the ground state are the bulk crystal's, as are the sizes of the errors in the later notes, though their warnings about the method hold for the layer too.", "The remaining notes are on the crystal's structure and ground state.", "r²SCAN binds monovalent Cu in oxides too weakly against divalent Cu and the metal, by about 0.1 eV for each Cu atom in our test against measurement. So it makes Cu₂O unstable against CuO and Cu, though the real one is stable.", "Without a U, the gap in r²SCAN+rVV10 of a compound with moments on an open d shell can be several times too narrow.", "r²SCAN+rVV10 can choose the wrong magnetic order, or give one to a crystal that really has none."], "caution": "Some of these results are doubtful; see the notes after them.", "structure": {"free_layer": {"layer_group_in_its_standard_setting": "p112/m", "cell": {"a": 11.382, "b": 17.306, "gamma": 84.61}, "columns": ["element", "x", "y", "height_Å", "moment_within_its_sphere_μB"], "atoms": [["N", 0.1895, 0.4596, -1.913, -0.02], ["N", 0.1895, 0.9596, -1.913, 0.02], ["N", 0.8105, 0.0404, -1.913, 0.02], ["N", 0.8105, 0.5404, -1.913, -0.02], ["N", 0.1895, 0.4596, 1.913, -0.02], ["N", 0.1895, 0.9596, 1.913, 0.02], ["N", 0.8105, 0.0404, 1.913, 0.02], ["N", 0.8105, 0.5404, 1.913, -0.02], ["H", 0.1188, 0.4541, -2.507, 0.0], ["H", 0.1188, 0.954, -2.507, 0.0], ["H", 0.8812, 0.0459, -2.507, 0.0], ["H", 0.8812, 0.546, -2.507, 0.0], ["H", 0.2456, 0.4925, -2.386, 0.0], ["H", 0.2456, 0.9926, -2.386, 0.0], ["H", 0.7544, 0.0074, -2.386, 0.0], ["H", 0.7544, 0.5074, -2.386, 0.0], ["H", 0.2298, 0.4054, -1.75, 0.0], ["H", 0.2298, 0.9054, -1.75, 0.0], ["H", 0.7702, 0.0946, -1.75, 0.0], ["H", 0.7702, 0.5946, -1.75, 0.0], ["H", 0.4101, 0.4625, -0.86, 0.0], ["H", 0.4101, 0.9625, -0.86, 0.0], ["H", 0.5899, 0.0375, -0.86, 0.0], ["H", 0.5899, 0.5375, -0.86, 0.0], ["H", 0.0876, 0.197, -0.852, 0.0], ["H", 0.0876, 0.697, -0.852, 0.0], ["H", 0.9124, 0.303, -0.852, 0.0], ["H", 0.9124, 0.803, -0.852, 0.0], ["H", 0.0876, 0.197, 0.852, 0.0], ["H", 0.0876, 0.697, 0.852, 0.0], ["H", 0.9124, 0.303, 0.852, 0.0], ["H", 0.9124, 0.803, 0.852, 0.0], ["H", 0.4101, 0.4625, 0.86, 0.0], ["H", 0.4101, 0.9625, 0.86, 0.0], ["H", 0.5899, 0.0375, 0.86, 0.0], ["H", 0.5899, 0.5375, 0.86, 0.0], ["H", 0.2298, 0.4054, 1.75, 0.0], ["H", 0.2298, 0.9054, 1.75, 0.0], ["H", 0.7702, 0.0946, 1.75, 0.0], ["H", 0.7702, 0.5946, 1.75, 0.0], ["H", 0.2456, 0.4925, 2.386, 0.0], ["H", 0.2456, 0.9926, 2.386, 0.0], ["H", 0.7544, 0.0074, 2.386, 0.0], ["H", 0.7544, 0.5074, 2.386, 0.0], ["H", 0.1188, 0.4541, 2.507, 0.0], ["H", 0.1188, 0.954, 2.507, 0.0], ["H", 0.8812, 0.0459, 2.507, 0.0], ["H", 0.8812, 0.546, 2.507, 0.0], ["Cu", 0.1466, 0.4946, 0.0, -0.64], ["Cu", 0.1466, 0.9946, 0.0, 0.64], ["Cu", 0.8534, 0.0054, 0.0, 0.64], ["Cu", 0.8534, 0.5054, 0.0, -0.64], ["C", 0.0284, 0.2084, 0.0, 0.0], ["C", 0.0284, 0.7084, 0.0, 0.0], ["C", 0.0612, 0.3508, 0.0, 0.0], ["C", 0.0612, 0.8508, 0.0, 0.0], ["C", 0.3614, 0.0756, 0.0, 0.0], ["C", 0.3614, 0.5756, 0.0, 0.0], ["C", 0.434, 0.4968, 0.0, 0.0], ["C", 0.434, 0.9968, 0.0, 0.0], ["C", 0.5661, 0.0032, 0.0, 0.0], ["C", 0.5661, 0.5032, 0.0, 0.0], ["C", 0.6387, 0.4244, 0.0, 0.0], ["C", 0.6387, 0.9244, 0.0, 0.0], ["C", 0.9388, 0.1492, 0.0, 0.0], ["C", 0.9388, 0.6492, 0.0, 0.0], ["C", 0.9716, 0.2916, 0.0, 0.0], ["C", 0.9716, 0.7916, 0.0, 0.0], ["O", 0.0193, 0.4238, 0.0, -0.06], ["O", 0.0193, 0.9238, 0.0, 0.06], ["O", 0.1682, 0.3313, 0.0, 0.0], ["O", 0.1682, 0.8313, 0.0, 0.0], ["O", 0.2467, 0.0758, 0.0, 0.09], ["O", 0.2467, 0.5758, 0.0, -0.09], ["O", 0.4102, 0.1355, 0.0, 0.02], ["O", 0.4102, 0.6355, 0.0, -0.02], ["O", 0.5898, 0.3645, 0.0, -0.02], ["O", 0.5898, 0.8645, 0.0, 0.02], ["O", 0.7533, 0.4242, 0.0, -0.09], ["O", 0.7533, 0.9242, 0.0, 0.09], ["O", 0.8318, 0.1687, 0.0, 0.0], ["O", 0.8318, 0.6687, 0.0, 0.0], ["O", 0.9807, 0.0762, 0.0, 0.06], ["O", 0.9807, 0.5762, 0.0, -0.06]], "relaxed_in": "r²SCAN+rVV10"}, "bulk_crystal": {"cell": {"a": 13.462, "b": 7.116, "c": 8.652, "beta": 124.09}, "sites": [["N", "8j", 0.1667, 0.2236, 0.1714], ["H", "8j", 0.0853, 0.3785, 0.6728], ["H", "8j", 0.109, 0.1207, 0.5517], ["H", "8j", 0.0884, 0.1721, 0.1467], ["H", "8j", 0.1813, 0.1582, 0.0809], ["H", "8j", 0.2311, 0.1774, 0.3026], ["Cu", "4i", 0.341, 0, 0.8554], ["C", "4i", 0.067, 0, 0.5719], ["C", "4i", 0.1002, 0, 0.7709], ["C", "4i", 0.4352, 0, 0.6519], ["C", "4i", 0.473, 0, 0.3962], ["O", "4i", 0.0208, 0, 0.8023], ["O", "4i", 0.2129, 0, 0.9034], ["O", "4i", 0.3256, 0, 0.5277], ["O", "4i", 0.478, 0, 0.8264]], "relaxed_in": "r²SCAN+rVV10", "starting_structure": "a measured one from the Crystallography Open Database"}}, "values": {"exfoliation_energy_meV_per_Å2": null, "layer_band_gap_eV": null, "layer_spacing_in_the_crystal_Å": 3.56, "shortest_contact_between_layers_Å": 2.06}, "ground_state": {"method": "r²SCAN+rVV10", "program": "dft", "energy_above_hull_meV_per_atom": 97, "magnetic_order": "antiferromagnetic"}, "notes_on_the_results": {"notes": ["The state of the free layer is in doubt, since its cell was still changing at our limit on its steps. So the relaxed layer's figures are unreliable, and none is given as a value. Its structure is given as its runs left it.", "The layer changes its shape when it's freed, with atoms moving by up to 1.2 Å.", "The layer's gap comes out indirect, with its valence top at k = (0.5, 0) and its conduction bottom at k = (0, 0.5), but by under 0.1 eV, too little for the method to settle.", "In HSE06, by the DFT code, at the same positions and without spin–orbit coupling, the layer's gap is 3.31 eV. The crystal's gap in HSE06 is 4.13 eV.", "The cell given is the layer's magnetic one, with 2 times the area of its chemical cell."]}, "run_times": {"this_property": ["r²SCAN+rVV10 single point, 5 runs (84 atoms, spin-polarised): from 35 s (4 k-points, cell with vacuum) to 43 s (32 k-points) on 16 vCPUs (AMD EPYC), summing to 3.1 min.", "r²SCAN+rVV10 relaxation in a fixed cell, 12 runs (84 atoms, 4 k-points, spin-polarised, cell with vacuum): from 78 s (9 steps) to 2.3 min (12 steps) on 16 vCPUs (AMD EPYC), summing to 21 min.", "r²SCAN+rVV10 single point with band energies, 3 runs (84 atoms, 4 k-points, spin-polarised, cell with vacuum): from 2.0 min (bands at 17 k-points) to 3.4 min (bands at 47 k-points) on 16 vCPUs (AMD EPYC), summing to 7.5 min.", "HSE06 single point with band energies, 2 runs (84 atoms, spin-polarised): 71 s (12 k-points, bands at 1 k-point) and 2.2 min (2 k-points, bands at 2 k-points, cell with vacuum) on 32 vCPUs (AMD EPYC).", "Together these used 10 vCPU-hours."]}}